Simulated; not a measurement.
{"formula": "Y2Rh4ZnGe3", "space_group": "P-4m2", "property": "Bader charges", "method": {"name": "r²SCAN, with Bader's analysis of the density", "program": "our DFT code", "known_error": "In our tests on over 100 crystals, our DFT code's and VASP's mean charges of an element differed by 0.01 e in the median, and by about 0.3 e at most, in perchlorates, where our DFT code's match a calculation with all the electrons."}, "notes": ["Sites are numbered by element in the order of the structure's list, and are given only where an element's atoms differ by 0.05 e or more.", "A Bader charge is not an oxidation state: in a salt it's usually smaller, and in an alloy it also counts how the atoms share the space.", "Our own script averages the atoms' charges, and gives any maximum of the density on a bond between two like atoms of a non-metal or metalloid to those atoms.", "Electrons between the atoms, as in an electride, count as an atom's unless the density has a maximum there."], "values": {"mean_charges_e": {"Y": 1.81, "Rh": -0.94, "Zn": 0.21, "Ge": -0.03}, "charges_of_unlike_sites_e": {"Rh1": -0.7, "Rh2": -0.71, "Rh3": -1.17}, "mean_basin_volumes_Å3": {"Y": 15.4, "Rh": 20.3, "Zn": 13.4, "Ge": 16.3}}, "structure": {"cell": {"a": 4.141, "c": 10.166}, "sites": [["Y", "2g", 0, 0.5, 0.2519], ["Rh", "1a", 0, 0, 0], ["Rh", "1b", 0.5, 0.5, 0], ["Rh", "2g", 0, 0.5, 0.6338], ["Zn", "1c", 0.5, 0.5, 0.5], ["Ge", "1d", 0, 0, 0.5], ["Ge", "2g", 0, 0.5, 0.8695]], "relaxed_in": "r²SCAN", "starting_structure": "a calculated one from the Alexandria database"}, "ground_state": {"method": "r²SCAN", "program": "our DFT code", "energy_above_hull_meV_per_atom": 35, "magnetic_order": "none"}, "run_times": {"this_property": ["Our DFT code, r²SCAN single point with Bader charges (10 atoms, 486 k-points): 45 s on 4 vCPUs (AMD EPYC)."]}}